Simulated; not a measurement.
{"formula": "CuSCN", "space_group": "R3m", "property": "core-level shift in X-ray photoemission", "of": {"line": "Cu 2p", "reference": "copper, in space group 225"}, "method": {"name": "r²SCAN without spin–orbit coupling, with a core electron taken out of one atom in a supercell of 64 atoms, and the valence electrons relaxed (ΔSCF). Our own script subtracts the reference crystal's result", "program": "VASP 6.6.1, with our DFT code and pydefect 0.10.1 for a charged supercell's images", "known_error": "In our tests on 31 lines of mostly covalent crystals with a gap and no oxygen or halogen, it missed the measured shifts by 0.3 eV on average, usually too high, and by about 0.9 in diamond, AlN and ZnS, while in ionic oxides most shifts were about 1 eV too high."}, "notes": ["The hole leaves the supercell charged. The screening part includes a correction of +0.45 eV for its periodic images, with the electrons' permittivity of 3.8 to 6.2 that our DFT code gives in r²SCAN.", "Counted from the valence band's top, as the known error's measurements of such crystals are too, a shift tells as much of that top as of the atom's charge. Counted from the Fermi level, as most spectra are, the line would lie higher by up to that top's real distance from the conduction band. The top is r²SCAN's, whose error differs between kinds of state, so a small shift between two crystals with unlike tops may be the functional's.", "A positive shift is a higher binding energy than the reference's. The initial-state part is from the level's depth in the ground state, and the screening part is positive where the hole is screened less well than in the reference. Satellites, vibrations and surfaces are left out.", "The level's depth is from the crystal's own cell, and the screening part from two runs of the supercell with the same settings, with the hole and without. There the hole's atom is a species of its own, and the others may have softer PAW files.", "The reference was calculated at its measured structure.", "The remaining notes are on the crystal's structure and ground state.", "r²SCAN puts Cu's and Ag's filled d levels too high, so such a compound's gap is typically 0.6 to 1.1 eV too narrow, and can close."], "structure": {"cell": {"a": 3.788, "c": 16.377}, "sites": [["Cu", "3a", 0, 0, 0], ["C", "3a", 0, 0, 0.1862], ["N", "3a", 0, 0, 0.115], ["S", "3a", 0, 0, 0.2876]], "relaxed_in": "r²SCAN", "starting_structure": "a calculated one from the Materials Project"}, "values": {"binding_energy_from_the_valence_band_top_eV": 932.87, "binding_energy_shift_eV": 0.17, "initial_state_part_eV": -1.08, "screening_part_eV": 1.25, "counted_from": "the valence band's top", "reference_counted_from": "the Fermi level"}, "ground_state": {"method": "r²SCAN", "program": "our DFT code", "energy_above_hull_meV_per_atom": 286, "magnetic_order": "none"}, "run_times": {"this_property": ["Our DFT code, r²SCAN DFPT permittivity and Born charges with their ground state (4 atoms, 320 k-points, 320-point k-mesh for the density and further k-points of its own for the field's response): 24 s on 4 vCPUs (AMD EPYC).", "pydefect, image-charge correction: 3 s on 4 vCPUs (AMD EPYC).", "Its runs, timed or not, include those on its reference."]}}